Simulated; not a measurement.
{"formula": "V3Si0.25Ir0.75", "space_group": "Pm-3n", "property": "random alloy", "of": {"alloy": "V3Si1-xIrx", "x": 0.75}, "method": {"name": "r²SCAN on a special quasirandom cell of 64 atoms, at 0 K and without the entropy of mixing", "program": "The DFT code, and icet 4.0 for the arrangement", "known_error": "We have no test on such alloys, and in our tests on eight alloys of two metals, the mixing energy missed the measured or fitted one by 17 meV per atom on average, and by 48 in Cu–Au."}, "notes": ["The cell holds only 4 Si atoms, so it is a rough stand-in for a random alloy.", "The distances are means over each shared site's 12 nearest atoms.", "The formation energy is relative to bcc V, fcc Ir and diamond Si."], "structure": {"cell": {"a": 4.736}, "sites": [["V", "6c", 0.25, 0, 0.5], [{"Si": 0.25, "Ir": 0.75}, "2a", 0, 0, 0]], "relaxed_in": "r²SCAN", "starting_structure": "one between the relaxed V3Si and V3Ir, both begun in the structure of V3Si, which is a measured one from the Crystallography Open Database"}, "values": {"mixing_energy_meV_per_atom": 3.9, "interaction_parameter_eV_per_shared_site": 0.082, "formation_energy_eV_per_atom": -0.545, "net_spin_moment_μB_per_atom": 0.0, "density_g_per_cm3": 9.51, "volume_Å3_per_atom": 13.27, "volume_above_vegards_law_percent": -0.1, "mean_nearest_neighbour_distances_Å": {"V–Si": 2.63, "V–Ir": 2.65}}, "ground_state": {"method": "r²SCAN", "program": "dft", "energy_above_hull_meV_per_atom": 4}, "notes_on_the_results": {"notes": ["The mixing energy takes the end members on the cell's own k-points, and would be 4.1 meV per atom with them on their usual meshes. In our tests on small cells of metals, the k-points left errors of up to 4 meV per atom in the mixing energy.", "The cell's spins were started in the ferromagnetic order that was found for V3Si. No other start was tried, so a lower state may exist, and a real alloy's spins may be disordered. The mixing energy is taken from each end member's own lowest state, which for V3Ir has no moments.", "The cell ended with next to no moment.", "The structure is the supercell's average, in V3Si's symmetry, and the atoms lie up to 0.07 Å from its sites. A learned potential took the relaxation's first steps, and DFT finished it."]}, "run_times": {"this_property": ["r²SCAN single point, 11 runs (8 atoms): from 5 s (500 k-points, light settings) to 45 s (500 k-points, spin-polarised, light settings) on 4 vCPUs, summing to 2.8 min.", "r²SCAN single point, 3 runs (16 atoms, spin-polarised, light settings): from 6 s (6×6×6 k-mesh) to 16 s (250 k-points) on 16 vCPUs (AMD EPYC), summing to 32 s.", "r²SCAN relaxation (8 atoms, 500 k-points, spin-polarised, 4 steps): 4 s on 16 vCPUs (AMD EPYC).", "r²SCAN single point with band energies, 2 runs (8 atoms, 864 k-points, bands at 85 k-points, spin-polarised): 16 to 19 s each on 4 vCPUs (AMD EPYC).", "The learned potential PET-OMat, first guess at the structure, which DFT may not use (8 atoms): 9 s on 4 vCPUs (AMD EPYC).", "r²SCAN single point, 10 runs (8 atoms): from 5 s (500 k-points, light settings) to 60 s (1,200 k-points, spin-polarised) on 4 vCPUs (AMD EPYC), summing to 2.8 min.", "r²SCAN single point, 4 runs: from 14 s (16 atoms, 6×6×6 k-mesh, spin-polarised, light settings) to 4.2 min (64 atoms, 150 k-points) on 16 vCPUs (AMD EPYC), summing to 5.0 min.", "r²SCAN relaxation (8 atoms, 500 k-points, 5 steps): 11 s on 4 vCPUs (AMD EPYC).", "r²SCAN relaxation, 2 runs (64 atoms, 4×4×4 k-mesh, spin-polarised, 5 steps): 11 to 13 min each on 16 vCPUs.", "r²SCAN single point with band energies, 2 runs (8 atoms, 500 k-points, bands at 85 k-points): 9 to 12 s each on 4 vCPUs (AMD EPYC).", "The learned potential PET-OMat, relaxations of the shaken end members, with the choice of their supercell (64 atoms): 21 s on 4 vCPUs (AMD EPYC).", "icet and the learned potential PET-OMat, search for a special quasirandom structure, and its relaxation to start DFT from (64 atoms): 21 s on 4 vCPUs (AMD EPYC).", "Together these used 8.4 vCPU-hours.", "Its runs, timed or not, include those on its pure end members."]}}